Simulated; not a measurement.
{"formula": "Cu3BrF4", "space_group": "C2/c", "property": "relaxed structure and formation energy", "method": {"name": "r²SCAN", "program": "dft", "known_error": "On oxides and halides in our tests, it missed measured formation enthalpies by 0.07 eV per atom and volumes by 1% on average. Its competing phases and elements may have used any of our builds. Put on one zero, their energies agreed within 0.13 meV per atom in nine of ten, but about one magnetic run in fifty ended in another state."}, "notes": ["DFT took every step of the relaxation. No distortion of lower symmetry was looked for, except any that an order of spins or orbitals brings, so the crystal may be unstable against one.", "The hull is built from a list of measured and predicted phases of these elements, in the same method. Most of those were relaxed by a learned potential and then loosely by DFT, which in a few left the potential's cell as it was.", "In our tests the cohesive energies of 22 transition metals missed by 0.4 eV per atom on average, and a compound carries its elements' errors in proportion.", "A label such as Cu1 counts that element's sites, in the structure's order.", "The formation energy is relative to fcc Cu, solid Br₂ and F₂ molecules.", "Our list of phases has no other structure of this formula, so none was compared.", "r²SCAN binds monovalent Cu in halides too weakly against divalent Cu and the metal, by 0.3 to 0.5 eV for each Cu atom in our tests against measurement. So it makes the real CuCl, CuBr and CuI unstable, and halides with less Cu too stable.", "Without a U, r²SCAN can turn an insulating oxide or halide with moments into a metal.", "r²SCAN can give a metal moments that are too large, or that the real one lacks, and can choose the wrong order."], "caution": "Some of these results are doubtful; see the notes after them.", "values": {"formation_energy_eV_per_atom": -1.412, "energy_above_hull_meV_per_atom": 57, "cohesive_energy_eV_per_atom": 3.48, "band_gap_eV": 0.0, "states_at_fermi_level_per_eV_per_atom": 0.27, "unenhanced_sommerfeld_coefficient_mJ_per_K2_per_mol_of_atoms": 0.64, "density_g_per_cm3": 5.15, "volume_Å3_per_atom": 13.97, "magnetic_order": "ferromagnetic", "kind_of_order_is_decided_in_this_method": true, "net_moment_μB_per_formula_unit": 2.0, "dimensions_of_bonding": 3, "is_polar": false, "nearest_neighbours_Å": {"Cu–F": 1.93, "Cu–Br": 2.41}, "neighbours": {"Cu1": "2 F at 2.00 Å (180° apart) and 2 Br at 2.41 Å [CuF₂Br₂ square]", "Cu2": "5 F at 1.93 to 2.23 Å and 1 Br at 2.67 Å [CuF₅Br octahedron, uneven bonds, angles 81 to 96°]", "Br": "4 Cu (2 at 2.41 and 2 at 2.67 Å)", "F1": "3 Cu (1 at 1.93, 1 at 2.00 and 1 at 2.23 Å)", "F2": "3 Cu (1 at 1.96, 1 at 2.03 and 1 at 2.10 Å)"}, "shortest_distances_of_other_pairs_Å": {"Cu–Cu": 3.05}, "lowest_mixture_of_other_formulas": [{"formula": "CuF2", "space_group": "P2_1/c", "share_of_atoms": 0.75, "formation_energy_eV_per_atom": -1.833, "structure_is_from": "the Materials Project"}, {"formula": "Cu3Br4", "space_group": "P-43m", "share_of_atoms": 0.219, "formation_energy_eV_per_atom": -0.432, "structure_is_from": "OQMD"}, {"formula": "Cu", "share_of_atoms": 0.031}], "energy_above_that_mixture_meV_per_atom": 57}, "structure": {"cell": {"a": 12.36, "b": 5.062, "c": 7.385, "beta": 104.66}, "sites": [["Cu", "4a", 0, 0, 0], ["Cu", "8f", 0.2043, 0.4976, 0.3887], ["Br", "4e", 0, 0.6946, 0.25], ["F", "8f", 0.1344, 0.1862, 0.4595], ["F", "8f", 0.2145, 0.3177, 0.1473]], "relaxed_in": "r²SCAN", "before_relaxation": {"source": "a calculated one from the Alexandria database", "space_group": "C2/c", "cell": {"a": 12.252, "b": 5.26, "c": 7.391, "beta": 106.69}, "sites": [["Cu", "4a", 0, 0, 0], ["Cu", "8f", 0.2019, 0.4998, 0.3868], ["Br", "4e", 0, 0.6893, 0.25], ["F", "8f", 0.1348, 0.1725, 0.4638], ["F", "8f", 0.2103, 0.3269, 0.1447]]}}, "notes_on_the_results": {"notes": ["The states at the Fermi level are averaged over about 0.1 eV. Its bands overlap so little that this average may be what gives it most of them, so they and the Sommerfeld coefficient are only rough.", "Through its 2 Br and 2 F, Cu1 shares corners with 10 Cu (Cu–F/Br–Cu 97 to 151°). Through its 1 Br and 5 F, Cu2 shares edges with 2 Cu, and corners with 9 Cu (Cu–F/Br–Cu 97 to 151°).", "Started from a learned potential's guess instead, DFT relaxes the crystal into another form, which isn't clearly lower.", "The relaxed crystal is itself among the listed phases, one from Alexandria.", "It has no gap, as the valence and conduction bands overlap, by at least 0.12 eV."]}, "run_times": {"relaxation_and_ground_state": ["The learned potential PET-MAD, first guess at the structure, which DFT may not use (16 atoms): 15 s on 4 vCPUs (AMD EPYC).", "r²SCAN single point, 31 runs: from 10 s (16 atoms, 96 k-points, light settings) to 1.7 min (32 atoms, 50 k-points, spin-polarised, light settings) on 4 vCPUs, summing to 21 min.", "r²SCAN single point, 10 runs (spin-polarised): from 14 s (32 atoms, 48 k-points, light settings) to 4.2 min (64 atoms, 140 k-points) on 16 vCPUs, summing to 12 min.", "r²SCAN single point, 4 runs (spin-polarised): from 3 s (32 atoms, 60 k-points, light settings) to 7 s (64 atoms, 48 k-points, light settings) on one H100 GPU, summing to 19 s.", "r²SCAN relaxation, 3 runs (spin-polarised): from 6 s (16 atoms, 240 k-points, 8 steps) to 39 s (64 atoms, 140 k-points, 13 steps) on one H100 GPU, summing to 61 s.", "r²SCAN relaxation, 2 runs (16 atoms, spin-polarised): 38 s (72 k-points, 7 steps) and 47 s (192 k-points, 4 steps) on 4 vCPUs.", "r²SCAN relaxation, 2 runs (spin-polarised): 1.9 min (32 atoms, 200 k-points, 6 steps) and 10 min (64 atoms, 140 k-points, 5 steps) on 16 vCPUs.", "r²SCAN single point with band energies, 2 runs (16 atoms, 400 k-points, spin-polarised): 35 s (bands at 15 k-points) and 42 s (bands at 282 k-points) on 16 vCPUs.", "r²SCAN single point with band energies (16 atoms, 400 k-points, bands at 60 k-points, spin-polarised): 2.7 min on 4 vCPUs (Intel Xeon 6975P-C).", "r²SCAN single point with band energies (16 atoms, 400 k-points, bands at 21 k-points, spin-polarised): 3 s on one H100 GPU.", "Together these used 8.5 vCPU-hours and 84 s of an H100."]}}